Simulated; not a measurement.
{"formula": "KTlS3", "space_group": "Cmc2_1", "property": "band gap", "method": {"name": "HSE06, without phonons or spin–orbit coupling, but for the values that name the coupling", "program": "dft", "known_error": "In our tests on 56 compounds of Tl, Pb or Bi, HSE06 without spin–orbit coupling missed the measured gap by 0.5 eV on average, and was usually too wide."}, "notes": ["HSE06's band edges were sought on its k-mesh, at points where the ground state's bands lie at or near their edges, and where its own levels pointed to a narrower gap. So a place that symmetry doesn't fix is usually taken from those bands, and is only rough.", "The change that spin–orbit coupling makes to the gap is from HSE06 made self-consistent with it.", "In our tests on 16 gaps under 4 eV, HSE06 with the coupling was 0.2 eV narrower than measured on average, and it can be 1 eV narrower in an ionic crystal.", "Coordinates of k are in the reciprocal axes of the conventional cell."], "values": {"band_gap_eV": 1.63, "gap_type": "indirect", "valence_top_at": "near k = (0, 0.57, 0)", "conduction_bottom_at": "near k = (0, 0.42, 0)", "least_direct_gap_eV": 1.68, "least_direct_gap_at": "near k = (0, 0.5, 0)", "band_gap_with_spin_orbit_eV": 1.41, "least_direct_gap_with_spin_orbit_eV": 1.44}, "structure": {"cell": {"a": 7.192, "b": 10.03, "c": 7.211}, "sites": [["K", "4a", 0, 0.0971, 0], ["Tl", "4a", 0, 0.4261, 0.2006], ["S", "4a", 0, 0.2104, 0.5558], ["S", "8b", 0.2284, 0.167, 0.3864]], "relaxed_in": "r²SCAN+rVV10", "starting_structure": "a calculated one, made by putting other elements into a structure from the Materials Project or the Crystallography Open Database and relaxing it with the learned potential PET-OMat"}, "ground_state": {"method": "r²SCAN+rVV10", "program": "dft", "energy_above_hull_meV_per_atom": 17, "band_gap_eV": 1.05, "band_gap_with_spin_orbit_eV": 0.88, "magnetic_order": "none"}, "notes_on_the_results": {"notes": ["At their nearest, the two edges' k-points lie 0.09 Å⁻¹ apart."]}, "run_times": {"this_property": ["HSE06 single point with band energies, 2 runs (10 atoms): 7 s (3×3×3 k-mesh, bands at 5 k-points) and 11 s (64 k-points, bands at 2 k-points) on 16 vCPUs (AMD EPYC).", "HSE06+SOC single point with band energies (10 atoms, 3×3×3 k-mesh, bands at 5 k-points): 63 s on 16 vCPUs (AMD EPYC).", "Together these used 22 vCPU-minutes."]}}